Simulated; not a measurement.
{"formula": "ScVO4", "space_group": "I4_1/a", "property": "Bader charges", "method": {"name": "r²SCAN, with Bader's analysis of the density", "program": "our DFT code", "known_error": "In our tests on over 100 crystals, our DFT code's and VASP's mean charges of an element differed by 0.01 e in the median, and by about 0.3 e at most, in perchlorates, where our DFT code's match a calculation with all the electrons."}, "notes": ["A Bader charge is not an oxidation state: in a salt it's usually smaller, and in an alloy it also counts how the atoms share the space.", "Our own script averages the atoms' charges, and gives any maximum of the density on a bond between two like atoms of a non-metal or metalloid to those atoms.", "The remaining notes are on the crystal's structure and ground state.", "In our tests on thirteen oxides of pentavalent V, the gap in r²SCAN was from 13% narrower than the measured one to 30% wider, and more often wider."], "values": {"mean_charges_e": {"Sc": 2.18, "V": 2.32, "O": -1.12}, "mean_basin_volumes_Å3": {"Sc": 8.3, "V": 6.7, "O": 11.9}}, "structure": {"origin_choice": 2, "cell": {"a": 4.851, "c": 10.622}, "sites": [["Sc", "4a", 0, 0.25, 0.125], ["V", "4b", 0, 0.25, 0.625], ["O", "16f", 0.1618, 0.0111, 0.2929]], "relaxed_in": "r²SCAN", "starting_structure": "a calculated one from the Open Quantum Materials Database"}, "ground_state": {"method": "r²SCAN", "program": "our DFT code", "energy_above_hull_meV_per_atom": 24, "magnetic_order": "none"}, "notes_on_the_results": {"notes": ["The remaining notes are on the crystal's structure and ground state.", "The crystal lies 24 meV per atom above another structure of this formula, a measured one (COD 4501809) in space group I4_1/amd."]}, "run_times": {"this_property": ["Our DFT code, r²SCAN single point with Bader charges (12 atoms, 288 k-points): 30 s on 4 vCPUs (Intel Xeon)."]}}